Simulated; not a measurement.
{"formula": "NaTl2VCl6", "space_group": "C2/m", "property": "Bader charges", "method": {"name": "r²SCAN+U+rVV10 (U = 1 eV on V), with Bader's analysis of the density", "program": "our DFT code", "known_error": "In our tests on over 100 crystals, our DFT code's and VASP's mean charges of an element differed by 0.01 e in the median, and by about 0.3 e at most, in perchlorates, where our DFT code's match a calculation with all the electrons."}, "notes": ["A Bader charge is not an oxidation state: in a salt it's usually smaller, and in an alloy it also counts how the atoms share the space.", "Our own script averages the atoms' charges, and gives any maximum of the density on a bond between two like atoms of a non-metal or metalloid to those atoms.", "The values leave out spin–orbit coupling.", "The remaining notes are on the crystal's structure and ground state.", "In our tests on five chlorides and bromides, the gap in r²SCAN with a U was up to 1.5 eV too narrow.", "r²SCAN+U+rVV10 can choose the wrong magnetic order, or give one to a crystal that really has none.", "With a U, an order of the d orbitals can distort a crystal far more than it really does."], "caution": "The crystal's structure or ground state is in some doubt; see the notes after the results.", "structure": {"cell": {"a": 11.993, "b": 6.884, "c": 6.526, "beta": 90.65}, "sites": [["Na", "2a", 0, 0, 0], ["Tl", "4i", 0.3326, 0, 0.6712], ["V", "2c", 0, 0, 0.5], ["Cl", "4i", 0.1633, 0, 0.2893], ["Cl", "8j", 0.0813, 0.2453, 0.7127]], "relaxed_in": "r²SCAN+U+rVV10 (U = 1 eV on V)", "starting_structure": "a calculated one, made by putting other elements into a structure from the Materials Project or the Crystallography Open Database and relaxing it with the learned potential PET-OMat"}, "values": {"mean_charges_e": {"Na": 0.87, "Tl": 0.79, "V": 1.77, "Cl": -0.7}, "mean_basin_volumes_Å3": {"Na": 8.7, "Tl": 33.2, "V": 9.2, "Cl": 30.2}}, "ground_state": {"method": "r²SCAN+U+rVV10", "program": "our DFT code", "energy_above_hull_meV_per_atom": 19, "magnetic_order": "antiferromagnetic"}, "notes_on_the_results": {"notes": ["The remaining notes are on the crystal's structure and ground state.", "The crystal's relaxation began in space group P-3m1 with 10 atoms in the primitive cell, and didn't keep that symmetry.", "The crystal lies 19 meV per atom above another structure of this formula, one from Alexandria in space group R-3."]}, "run_times": {"this_property": ["Our DFT code, r²SCAN+U+rVV10 single point with Bader charges (20 atoms, 96 k-points, spin-polarised): 41 s on 16 vCPUs (AMD EPYC)."]}}